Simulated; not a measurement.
{"formula": "K4Sr(CN2)3", "space_group": "Im-3m", "property": "orbital make-up of the electronic states", "method": {"name": "r²SCAN, with Löwdin's projections of the states", "program": "our DFT code", "known_error": "In our tests on 61 crystals, our DFT code and VASP agreed within 0.05 eV on a centre and 1 point on a share nine times in ten, but another choice of orbitals often changes a share by 10 to 60% of itself, and typically moves a centre by 0.1 eV, or by 0.3 for an early metal's d and 0.7 for a metal's p."}, "notes": ["Our DFT code projects the states on free atoms' orbitals, made orthogonal by Löwdin's method, and our own script averages over energy, so counts and shares are approximate.", "A shell's centre is the mean energy of the middle 80% of its filled states, over all its element's atoms, and its marks are the means around their 10% and 90% points. Its count includes its share of the bonds, so a formally empty shell has one too.", "What a shell has below the lowest energy that is counted, as in the 2s bands of N, O and F, is left out, so its count can be short.", "Energies are from the valence-band top, and states are counted down to −12 eV, or −17 for K 3p. A shell may have gaps between its marks, so its centre is a mean and needn't be a level. Weight in a distant band can pull a mark far out, and the centre too.", "The shares of the highest filled and the lowest empty state are means over any states that are degenerate with them. Those within 0.3 eV can differ, since a flatter band nearby can outweigh that state.", "The empty d shell of Sr is projected on for the shares, and not for the counts.", "The d shell of Sr is wide enough to take in part of the neighbours' states, so its weight in the filled states can be too high.", "The remaining notes are on the crystal's structure and ground state.", "The gap in r²SCAN is typically 20 to 30% too narrow, by our tests."], "caution": "Some of these results are doubtful; see the notes after them.", "structure": {"cell": {"a": 7.778}, "sites": [["K", "8c", 0.25, 0.25, 0.25], ["Sr", "2a", 0, 0, 0], ["C", "6b", 0, 0.5, 0.5], ["N", "12e", 0.3411, 0, 0]], "relaxed_in": "r²SCAN", "starting_structure": "a calculated one, made by putting other elements into a structure from the Materials Project or the Crystallography Open Database and relaxing it with the learned potential PET-OMat"}, "values": {"filled_shells": {"K 3p": {"electrons_per_atom": 6.0, "centre_eV": -12.8, "lower_mark_eV": -12.9, "upper_mark_eV": -12.7}, "C 2p": {"electrons_per_atom": 2.0, "centre_eV": -4.32, "lower_mark_eV": -4.6, "upper_mark_eV": -4.1}, "N 2p": {"electrons_per_atom": 4.1, "centre_eV": -2.59, "lower_mark_eV": -5.2, "upper_mark_eV": -0.3}}, "shares_within_0.3_eV_of_the_valence_band_top_percent": {"N 2p": 96, "Sr 4d": 1, "the rest": 3}, "shares_within_0.3_eV_of_the_conduction_band_bottom_percent": {"Sr 4d": 1, "C 2p": 1, "N 2p": 1, "the rest": 98}, "shares_of_the_highest_filled_state_percent": {"N 2p": 98, "the rest": 2}, "shares_of_the_lowest_empty_state_percent": {"the rest": 100}}, "ground_state": {"method": "r²SCAN", "program": "our DFT code", "energy_above_hull_meV_per_atom": 5, "magnetic_order": "none"}, "notes_on_the_results": {"notes": ["The highest energy at which K 3p holds most of the states is −12.60 eV, and the next band begins 6.55 eV above that.", "The rest of the states lies in shells that aren't named, such as most elements' outer s, or in no orbital, as between the atoms. At the conduction-band bottom it is so large that the named shells are a poor description. Most metals' empty p shells aren't projected on, so their neighbours' counts and shares take in part of that weight."]}, "run_times": {"this_property": ["Our DFT code, r²SCAN single point with density of states, 2 runs (14 atoms, 5×5×5 k-mesh, 10×10×10 k-mesh for the density of states): 4 to 9 s each on 16 vCPUs.", "Of these, the runs added for the analysis of the shells (methods run: r²SCAN) used 2.4 vCPU-minutes.", "Of these, the runs added for the analysis of the band edges (methods run: r²SCAN) used 64 vCPU-seconds.", "A calculation may also rest on runs that weren't added for it."]}}